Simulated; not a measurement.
{"formula": "Zr6Sb2As", "space_group": "Amm2", "property": "electric field gradients and quadrupole couplings", "method": {"name": "r²SCAN", "program": "dft", "known_error": "In our tests on 74 crystals, 83 quadrupole couplings of various elements lay typically 10% from the measured ones, and within 25% four times in five, though small ones can be far off."}, "notes": ["The gradients are for atoms at rest. Vzz is the tensor's principal value of largest size. A coupling is the size of eQVzz/h, for the isotope's tabulated quadrupole moment Q (Stone, IAEA, INDC(NDS)-0833, 2021). A site's number counts its element's sites in the structure's order.", "Spin–orbit coupling is left out, which can move the gradients at and beside Sb. In our tests it moved some heavy elements' by next to nothing, and Bi's in Bi₂Se₃ by over half."], "caution": "Some of these results are doubtful; see the notes after them.", "structure": {"cell": {"a": 3.902, "b": 13.162, "c": 7.622}, "sites": [["Zr", "2a", 0, 0, 0], ["Zr", "2b", 0.5, 0, 0.3474], ["Zr", "4d", 0, 0.1208, 0.6223], ["Zr", "4e", 0.5, 0.1972, 0.9449], ["Sb", "4d", 0, 0.1691, 0.2472], ["As", "2b", 0.5, 0, 0.7564]], "relaxed_in": "r²SCAN", "starting_structure": "a calculated one from the Alexandria database"}, "values": {"sites": {"Zr1": {"Vzz_1e21_V_per_m2": -1.26, "asymmetry": 0.08, "isotope": "91Zr", "quadrupole_coupling_size_MHz": 5.35, "highest_NQR_line_MHz": 1.6}, "Zr2": {"Vzz_1e21_V_per_m2": 4.63, "asymmetry": 0.38, "isotope": "91Zr", "quadrupole_coupling_size_MHz": 19.7, "highest_NQR_line_MHz": 5.75}, "Zr3": {"Vzz_1e21_V_per_m2": -1.98, "asymmetry": 0.38, "isotope": "91Zr", "quadrupole_coupling_size_MHz": 8.41, "highest_NQR_line_MHz": 2.46}, "Zr4": {"Vzz_1e21_V_per_m2": 3.91, "asymmetry": 0.65, "isotope": "91Zr", "quadrupole_coupling_size_MHz": 16.6, "highest_NQR_line_MHz": 4.66}, "Sb": {"Vzz_1e21_V_per_m2": 2.43, "asymmetry": 0.24, "isotope": "121Sb", "quadrupole_coupling_size_MHz": 32.0, "highest_NQR_line_MHz": 9.49}, "As": {"Vzz_1e21_V_per_m2": -6.23, "asymmetry": 0.01, "Vzz_axis": "along a", "isotope": "75As", "quadrupole_coupling_size_MHz": 46.8, "highest_NQR_line_MHz": 23.4}}}, "ground_state": {"method": "r²SCAN", "program": "dft", "energy_above_hull_meV_per_atom": 10, "magnetic_order": "none"}, "notes_on_the_results": {"notes": ["By Löwdin's projections, As's p orbital along the axis of Vzz holds 1.26 electrons, and the two across it 1.26 each on average. These counts move charge from anions to cations, so they compare only between sites with like neighbours, and to about 0.03 electron. In our tests an imbalance of under 0.2 electron followed the gradient poorly.", "At Zr1, Zr2, Zr3, Zr4 and Sb, a coarser mesh of k-points may change the gradient by up to a quarter, or by 0.04 × 10²¹ V/m² where it is small."]}, "run_times": {"this_property": ["r²SCAN single point with electric field gradients, 2 runs (9 atoms): 19 s (960 k-points) and 39 s (2,048 k-points) on 16 vCPUs (AMD EPYC).", "r²SCAN single point (9 atoms, 480 k-points): 58 s on 4 vCPUs (AMD EPYC).", "Together these used 19 vCPU-minutes."]}}